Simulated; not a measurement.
{"formula": "MgRhAgIn", "space_group": "F-43m", "property": "relaxed structure and formation energy", "method": {"name": "r²SCAN", "program": "dft", "known_error": "On alloys and other crystals with few anions or none in our tests, it missed measured formation enthalpies by 0.05 eV per atom and volumes by 1.5% on average. Its competing phases and elements may have used any of our builds. Put on one zero, their energies agreed within 0.13 meV per atom in nine of ten, but about one magnetic run in fifty ended in another state."}, "notes": ["A learned potential took the relaxation's first steps, and DFT finished it. No distortion of lower symmetry was looked for, except any that an order of spins or orbitals brings, so the crystal may be unstable against one.", "The hull is built from a list of measured and predicted phases of these elements, in the same method. Most of those were relaxed by a learned potential and then loosely by DFT, which in a few left the potential's cell as it was.", "In our tests the cohesive energies of 22 transition metals missed by 0.4 eV per atom on average, and a compound carries its elements' errors in proportion.", "The states at the Fermi level are averaged over about 0.1 eV.", "The formation energy is relative to hcp Mg, fcc Rh, fcc Ag and tetragonal In.", "Our list of phases has no other structure of this formula, so none was compared."], "values": {"formation_energy_eV_per_atom": -0.342, "energy_above_hull_meV_per_atom": 53, "cohesive_energy_eV_per_atom": 3.45, "band_gap_eV": 0.0, "states_at_fermi_level_per_eV_per_atom": 0.42, "unenhanced_sommerfeld_coefficient_mJ_per_K2_per_mol_of_atoms": 0.99, "density_g_per_cm3": 8.56, "volume_Å3_per_atom": 16.96, "magnetic_order": "none", "dimensions_of_bonding": 3, "is_polar": false, "nearest_neighbours_Å": {"Mg–Ag": 2.8, "Mg–Rh": 2.8, "Rh–In": 2.8}, "neighbours": {"Mg": "4 Rh at 2.80 Å, 4 Ag at 2.80 Å and 6 In at 3.24 Å", "Rh": "4 Mg at 2.80 Å, 4 In at 2.80 Å and 6 Ag at 3.24 Å", "Ag": "4 Mg at 2.80 Å, 4 In at 2.80 Å and 6 Rh at 3.24 Å", "In": "4 Rh at 2.80 Å, 4 Ag at 2.80 Å and 6 Mg at 3.24 Å"}, "lowest_mixture_of_other_formulas": [{"formula": "MgRhIn", "space_group": "P4_2/mmc", "share_of_atoms": 0.4, "formation_energy_eV_per_atom": -0.513, "structure_is_from": "Alexandria"}, {"formula": "MgAg3", "space_group": "Cmcm", "share_of_atoms": 0.333, "formation_energy_eV_per_atom": -0.13, "structure_is_by_analogy": true}, {"formula": "MgRh3In2", "space_group": "P-3m1", "share_of_atoms": 0.2, "formation_energy_eV_per_atom": -0.603, "structure_is_by_analogy": true}, {"formula": "RhIn3", "space_group": "P4_2/mnm", "share_of_atoms": 0.067, "formation_energy_eV_per_atom": -0.392, "structure_is_from": "the Materials Project"}], "energy_above_that_mixture_meV_per_atom": 53}, "structure": {"cell": {"a": 6.474}, "sites": [["Mg", "4a", 0, 0, 0], ["Rh", "4c", 0.25, 0.25, 0.25], ["Ag", "4d", 0.75, 0.75, 0.75], ["In", "4b", 0.5, 0.5, 0.5]], "relaxed_in": "r²SCAN", "before_relaxation": {"source": "a calculated one from the Alexandria database", "space_group": "F-43m", "cell": {"a": 6.532}, "sites": [["Mg", "4a", 0, 0, 0], ["Rh", "4c", 0.25, 0.25, 0.25], ["Ag", "4d", 0.75, 0.75, 0.75], ["In", "4b", 0.5, 0.5, 0.5]]}}, "notes_on_the_results": {"notes": ["No lower state came from starting with parallel or opposed spins."]}, "run_times": {"relaxation_and_ground_state": ["The learned potential PET-MAD, first guess at the structure, which DFT may not use (4 atoms): 12 s on 4 vCPUs (Intel Xeon).", "r²SCAN single point, 7 runs: from 4 s (4 atoms, 8×8×8 k-mesh, light settings) to 16 s (8 atoms, 256 k-points, spin-polarised, light settings) on 4 vCPUs (AMD EPYC), summing to 59 s.", "r²SCAN relaxation, 2 runs (4 atoms, 4 steps): 7 s (8×8×8 k-mesh) and 14 s (15×15×15 k-mesh) on 4 vCPUs (AMD EPYC).", "r²SCAN single point with band energies (4 atoms, 9×9×9 k-mesh, bands at 108 k-points): 6 s on 4 vCPUs (AMD EPYC).", "Together these used 6.5 vCPU-minutes."]}}